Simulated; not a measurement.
{"formula": "ZrPd9Te2", "space_group": "P4/mmm", "property": "plasma frequency and Fermi velocity", "method": {"name": "r²SCAN", "program": "The DFT code and BoltzTraP2 26.3.1", "known_error": "In our tests on 28 metals, its plasma frequencies missed the measured ones by 13% in the median and were mostly too high, most of all in the magnets Fe and FeSn, at 1.7 and 2.6 times the measured."}, "notes": ["BoltzTraP2 interpolated the bands from 1656 irreducible k-points. The sums over the Fermi surface are at 300 K, without spin–orbit coupling. The plasma frequency is Drude's, unscreened. All electrons are taken to have one mean free path λ, which isn't calculated. Correlations that make electrons heavier are left out."], "structure": {"cell": {"a": 4.007, "c": 12.439}, "sites": [["Zr", "1a", 0, 0, 0], ["Pd", "1c", 0.5, 0.5, 0], ["Pd", "2e", 0, 0.5, 0.5], ["Pd", "2h", 0.5, 0.5, 0.3219], ["Pd", "4i", 0, 0.5, 0.1564], ["Te", "2g", 0, 0, 0.3405]], "relaxed_in": "r²SCAN", "starting_structure": "a calculated one from the Alexandria database"}, "values": {"plasma_frequency_eV": 3.06, "rms_fermi_velocity_1e5_m_per_s": 3.38, "resistivity_times_mean_free_path_1e-16_ohm_m2": 19.0, "lowest_plasma_frequency_eV": 2.24, "highest_plasma_frequency_eV": 3.4, "resistivity_times_mean_free_path_along_best_axis_1e-16_ohm_m2": 15.7, "resistivity_times_mean_free_path_along_worst_axis_1e-16_ohm_m2": 32.7}, "ground_state": {"method": "r²SCAN", "program": "dft", "energy_above_hull_meV_per_atom": 79, "magnetic_order": "none"}, "notes_on_the_results": {"notes": ["The plasma frequency is 3.40 eV in the ab plane and 2.24 along c, with a root mean square of 3.06. On their own k-mesh, these sums have 0.52 states per eV and atom at the Fermi level.", "The resistivity times λ is 15.7 × 10⁻¹⁶ Ω m² in the ab plane and 32.7 along c, with a harmonic mean of 19.0."]}, "run_times": {"this_property": ["r²SCAN single point with band energies (12 atoms, 256 k-points, bands at 50 k-points): 42 s on 4 vCPUs (Intel Xeon).", "r²SCAN single point with band energies, 9 runs (12 atoms, 256 k-points): from 7 s (bands at 112 k-points) to 84 s (bands at 828 k-points) on 16 vCPUs, summing to 5.3 min.", "BoltzTraP2, band interpolation and Boltzmann transport, 5 runs (12 atoms, 9 bands): from 4 s (50 irreducible k-points) to 22 s (1,656 irreducible k-points) on 4 vCPUs (AMD EPYC), summing to 42 s.", "Together these used 91 vCPU-minutes."]}}